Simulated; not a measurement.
{"formula": "Na2ZrSnSe4", "space_group": "P2/m", "property": "optical response and colour of a metal", "method": {"name": "r²SCAN+rVV10", "program": "dft", "known_error": "In our tests on 21 metals, its reflectance near 633 nm missed the measured one by 4 percentage points in the median, but by 19 to 28 in copper, TiN and AuAl₂, and in an earlier test by 38 in VN."}, "notes": ["The spectrum is that of independent particles, without local fields or spin–orbit coupling. The free electrons' damping isn't calculated, but taken as 0.1 eV. The transitions between bands are smeared by 0.1 eV, and their lifetimes, which would smooth peaks and dips, are left out."], "caution": "The crystal's structure or ground state is in some doubt; see the notes after the results.", "values": {"unscreened_plasma_energy_of_free_electrons_eV": null, "polarisation_of_plasmon_and_onset": "none, as they are those of the mean ε", "lowest_plasmon_eV": null, "interband_onset_eV": null, "reflectance_percent": {"450 nm": 29, "550 nm": 28, "633 nm": 39, "650 nm": 40}, "permittivity_at_633_nm": {"ε1": 1.2, "ε2": 6.9}, "dip_in_reflectance": {"wavelength_nm": 510, "reflectance_percent": 22}, "interband_ε2": {"0.5 eV": 0.34, "0.75 eV": 0.22, "1 eV": 1.6, "1.25 eV": 5.6, "1.5 eV": 11, "2 eV": 5.8, "3 eV": 7.0, "5 eV": 10}, "colour_CIELAB": {"L*": 61, "a*": 14, "b*": 3, "C*": 15}, "sunlight_absorbed_by_an_opaque_piece_percent": 67, "daylight_through_a_10_nm_film_percent": 62, "width_of_hyperbolic_range_eV": 0.0, "absorption_of_a_small_sphere_in_water_um2_per_um3": {"400 to 700 nm": 10, "700 to 1350 nm": 2.0}, "mean_interband_ε2_from_800_to_2500_nm": 3.5}, "structure": {"cell": {"a": 7.119, "b": 4.013, "c": 7.214, "beta": 108.25}, "sites": [["Na", "1a", 0, 0, 0], ["Na", "1f", 0, 0.5, 0.5], ["Zr", "1e", 0.5, 0.5, 0], ["Sn", "1g", 0.5, 0, 0.5], ["Se", "2m", 0.2768, 0, 0.7745], ["Se", "2n", 0.2699, 0.5, 0.2327]], "relaxed_in": "r²SCAN+rVV10", "starting_structure": "a calculated one from the Alexandria database"}, "ground_state": {"method": "r²SCAN+rVV10", "program": "dft", "energy_above_hull_meV_per_atom": 32, "magnetic_order": "none"}, "notes_on_the_results": {"notes": ["A reflectance is a flat surface's at normal incidence, and the colour is that of its mirror reflection in daylight. They and ε are means over polarisations. The film is free-standing, and the sunlight is AM1.5G. The sphere is far smaller than the wavelength, and a value for a range is a mean over photon energy. The dip is the lowest clear local minimum from 390 to 750 nm, and its place is only rough.", "The crystal is so anisotropic that the film is calculated from the whole tensor of ε, and not from its mean. The film's value is the daylight that passes through flat grains which are much wider than the wavelength, averaged over all their orientations, for unpolarised light that falls face on. A single crystal 10 nm thick would pass 54 to 70%, depending on its orientation. A film whose grains are far smaller than its thickness would pass 62%, by Bruggeman's effective medium. We haven't tested either model of the grains against a measured film, and grains of a size between them can give a value outside both.", "In this method it is a semimetal, whose few free carriers depend on how the Fermi level is smeared. Their plasma energy comes out about 0.7 eV (0.8 along b, 0.8 nearly perpendicular to the ab plane and 0.3 at 7° from a), which is too rough to count as a value, and the plasmon gets none either.", "Up to 8 eV, the mean ε₂ of the transitions between bands has local peaks of 15 at 1.7 eV, 6.8 at 3.0 eV and 14 at 4.6 eV. It is already over 1 at 0.3 eV, the lowest energy that is looked at, so no onset is given. But it falls under 1 higher up. Counting only energies below 5 eV, it stays there longest from 0.32 eV, and that stretch ends at 0.89 eV.", "At 633 nm, by axis, ε is −9.3 + 13i along c, 4.3 + 6.9i along b and 8.6 + 0.51i perpendicular to the bc plane. Depending on the polarisation, the reflectance runs from 24 to 64%, a contrast of 40 points.", "Between 0.5 and 5 eV, a small sphere of it in water absorbs with its most prominent peak at 2.21 eV, where its cross-section for each volume is 19 μm² per μm³ and ε is −2.3 + 4.5i for the polarisation that absorbs most. By 5 eV that cross-section has risen further, to 40. The sphere's plasmon needs ε₁ near −3.5 and a small ε₂.", "From 5.03 eV to 5.93 eV, ε₁ is negative for one polarisation and positive for another, and that is the widest of several such stretches. But to count as hyperbolic it has to be larger in size than ε₂ in both, and no such range is 0.05 eV wide. Within that stretch it comes nearest at 5.32 eV, where ε is −0.97 + 8.1i along b and 4.2 + 11i at 8° from a.", "The remaining notes are on the crystal's structure and ground state.", "The ground state's bands, in r²SCAN+rVV10, touch or overlap only slightly, and that functional can close a real gap."]}, "run_times": {"this_property": ["r²SCAN+rVV10 single point with independent-particle optics (8 atoms, 300 k-points, 150-point k-mesh for the optics, 115 bands, k·p interpolation between the k-points): 28 s on 16 vCPUs (Intel Xeon)."]}}